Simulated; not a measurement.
{"material": "amorphous P₀.₅Sc₀.₅O₁.₂₂N₀.₅₂ on 4H-SiC", "family": "amorphous insulators on GaN and silicon carbide", "design": {"channel": "4H-SiC", "host": "P", "guest": "Sc", "share": 0.5, "nitrogen": 0.3}, "what": "one periodic stack of amorphous P₀.₅Sc₀.₅O₁.₂₂N₀.₅₂ and 4H-SiC(0001), with two interfaces", "formula": "Sc20C120H24N24O56P20Si120", "method": "Quenched from the melt with the learned potential PET-MAD, and partly relaxed in r²SCAN with the channel's inner planes held. The barriers use this stack's line-up, HSE06 edges for the channel, and dielectric-dependent PBE0 edges for the vibrating glass. The channel is two mirrored halves, whose backs are capped with hydrogen and face each other across a gap.", "check_against_measurements": {"summary": "Barriers for holes were compared with 18 photoemission values from three groups, mostly of simple oxides on GaN. A change of insulator within one group's values was 0.63 eV off, against 1.03 eV for predicting no change, but among the metal oxides alone it was hardly better than predicting no change. Barriers for electrons failed the same check (1.6 eV off, no better than no change), and oxynitrides, the interface's own dipole and the other properties are unchecked.", "properties": {"barrier for holes": {"bar": "missed, with an error in a change of 0.63 eV, where 0.5 was allowed and predicting no change gives 1.03", "least_change_taken_as_resolved": "0.65 eV"}}, "failed": {"barrier for electrons": "an error in a change of 1.63 eV, against a bar of 0.50 and 1.60 for predicting no change"}}, "caveats": ["The hybrid's gaps of these glasses can miss those of real films by about 2 eV either way. Silica's is 9.9 eV against a measured 8.9 (Afanas'ev and Stesmans, 2000), and MgO's barriers on GaN are 2.3 eV for holes and 0.1 for electrons, against a measured 1.2 and 2.8 (Supardan and colleagues, 2019)."], "caution": "Some of these results are doubtful; see the notes after them.", "quench_ps": 14.1, "barriers_ev": {"electrons": 1.312, "holes": 1.508}, "r2scan_gap_at_one_k_point_ev": 0.656, "largest_force_left_ev_angstrom": 0.076, "structure_from_learned_potential": {"lattice_angstrom": [[9.228, 5.328, 0.0], [-9.228, 5.328, 0.0], [0.0, 0.0, 46.729]], "sites_fractional": [["Si", 0.0059, 0.5081, 0.5893], ["Si", 0.1667, 0.8356, 0.5854], ["Si", 0.9989, 0.0049, 0.5871], ["Si", 0.168, 0.3389, 0.5862], ["Si", 0.3337, 0.6724, 0.5876], ["Si", 0.3337, 0.174, 0.5865], ["Si", 0.504, 0.5033, 0.5833], ["Si", 0.6671, 0.8302, 0.588], ["Si", 0.498, 0.0034, 0.585], ["Si", 0.6654, 0.3292, 0.5864], ["Si", 0.8324, 0.6702, 0.5877], ["Si", 0.8353, 0.1664, 0.5865], ["C", 0.1676, 0.6697, 0.5724], ["C", 0.3323, 0.0043, 0.5727], ["C", 0.1658, 0.1711, 0.5733], ["C", 0.334, 0.5042, 0.5731], ["C", 0.5023, 0.837, 0.5741], ["C", 0.5033, 0.3338, 0.5719], ["C", 0.6697, 0.6701, 0.5717], ["C", 0.8317, 0.9991, 0.5729], ["C", 0.6678, 0.1673, 0.5728], ["C", 0.8331, 0.5001, 0.5756], ["C", 0.9997, 0.8365, 0.5732], ["C", 0.001, 0.338, 0.574], ["Si", 0.1666, 0.6667, 0.5327], ["Si", 0.3328, 0.0006, 0.5325], ["Si", 0.1662, 0.1674, 0.5328], ["Si", 0.3327, 0.5007, 0.5326], ["Si", 0.5006, 0.8338, 0.5331], ["Si", 0.5011, 0.333, 0.5321], ["Si", 0.6681, 0.6681, 0.5322], ["Si", 0.8328, 0.9992, 0.5329], ["Si", 0.6669, 0.1669, 0.5324], ["Si", 0.8332, 0.5, 0.5336], ["Si", 0.9994, 0.8338, 0.5329], ["Si", 0.0004, 0.3345, 0.5332], ["C", 0.1667, 0.5, 0.5192], ["C", 0.3333, 0.8333, 0.5192], ["C", 0.1667, 1.0, 0.5192], ["C", 0.3333, 0.3333, 0.5192], ["C", 0.5, 0.6667, 0.5192], ["C", 0.5, 0.1667, 0.5192], ["C", 0.6667, 0.5, 0.5192], ["C", 0.8333, 0.8333, 0.5192], ["C", 0.6667, 1.0, 0.5192], ["C", 0.8333, 0.3333, 0.5192], ["C", 0.0, 0.6667, 0.5192], ["C", 0.0, 0.1667, 0.5192], ["Si", 0.1667, 0.5, 0.4787], ["Si", 0.3333, 0.8333, 0.4787], ["Si", 0.1667, 1.0, 0.4787], ["Si", 0.3333, 0.3333, 0.4787], ["Si", 0.5, 0.6667, 0.4787], ["Si", 0.5, 0.1667, 0.4787], ["Si", 0.6667, 0.5, 0.4787], ["Si", 0.8333, 0.8333, 0.4787], ["Si", 0.6667, 1.0, 0.4787], ["Si", 0.8333, 0.3333, 0.4787], ["Si", 0.0, 0.6667, 0.4787], ["Si", 0.0, 0.1667, 0.4787], ["C", 0.1667, 0.6667, 0.4652], ["C", 0.3333, 0.0, 0.4652], ["C", 0.1667, 0.1667, 0.4652], ["C", 0.3333, 0.5, 0.4652], ["C", 0.5, 0.8333, 0.4652], ["C", 0.5, 0.3333, 0.4652], ["C", 0.6667, 0.6667, 0.4652], ["C", 0.8333, 0.0, 0.4652], ["C", 0.6667, 0.1667, 0.4652], ["C", 0.8333, 0.5, 0.4652], ["C", 0.0, 0.8333, 0.4652], ["C", 0.0, 0.3333, 0.4652], ["Si", 0.1667, 0.6667, 0.4248], ["Si", 0.3333, 0.0, 0.4248], ["Si", 0.1667, 0.1667, 0.4248], ["Si", 0.3333, 0.5, 0.4248], ["Si", 0.5, 0.8333, 0.4248], ["Si", 0.5, 0.3333, 0.4248], ["Si", 0.6667, 0.6667, 0.4248], ["Si", 0.8333, 0.0, 0.4248], ["Si", 0.6667, 0.1667, 0.4248], ["Si", 0.8333, 0.5, 0.4248], ["Si", 0.0, 0.8333, 0.4248], ["Si", 0.0, 0.3333, 0.4248], ["C", 1.0, 0.5, 0.4114], ["C", 0.1667, 0.8333, 0.4114], ["C", 0.0, 0.0, 0.4114], ["C", 0.1667, 0.3333, 0.4114], ["C", 0.3333, 0.6667, 0.4114], ["C", 0.3333, 0.1667, 0.4114], ["C", 0.5, 0.5, 0.4114], ["C", 0.6667, 0.8333, 0.4114], ["C", 0.5, 1.0, 0.4114], ["C", 0.6667, 0.3333, 0.4114], ["C", 0.8333, 0.6667, 0.4114], ["C", 0.8333, 0.1667, 0.4114], ["Si", 1.0, 0.5, 0.3709], ["Si", 0.1667, 0.8333, 0.3709], ["Si", 0.0, 0.0, 0.3709], ["Si", 0.1667, 0.3333, 0.3709], ["Si", 0.3333, 0.6667, 0.3709], ["Si", 0.3333, 0.1667, 0.3709], ["Si", 0.5, 0.5, 0.3709], ["Si", 0.6667, 0.8333, 0.3709], ["Si", 0.5, 1.0, 0.3709], ["Si", 0.6667, 0.3333, 0.3709], ["Si", 0.8333, 0.6667, 0.3709], ["Si", 0.8333, 0.1667, 0.3709], ["C", 0.1667, 0.6667, 0.3574], ["C", 0.3333, 0.0, 0.3574], ["C", 0.1667, 0.1667, 0.3574], ["C", 0.3333, 0.5, 0.3574], ["C", 0.5, 0.8333, 0.3574], ["C", 0.5, 0.3333, 0.3574], ["C", 0.6667, 0.6667, 0.3574], ["C", 0.8333, 0.0, 0.3574], ["C", 0.6667, 0.1667, 0.3574], ["C", 0.8333, 0.5, 0.3574], ["C", 0.0, 0.8333, 0.3574], ["C", 0.0, 0.3333, 0.3574], ["H", 0.1667, 0.6667, 0.3345], ["H", 0.3333, 0.0, 0.3345], ["H", 0.1667, 0.1667, 0.3345], ["H", 0.3333, 0.5, 0.3345], ["H", 0.5, 0.8333, 0.3345], ["H", 0.5, 0.3333, 0.3345], ["H", 0.6667, 0.6667, 0.3345], ["H", 0.8333, 0.0, 0.3345], ["H", 0.6667, 0.1667, 0.3345], ["H", 0.8333, 0.5, 0.3345], ["H", 0.0, 0.8333, 0.3345], ["H", 0.0, 0.3333, 0.3345], ["Si", 0.0056, 0.5022, 0.001], ["Si", 0.1707, 0.8354, 0.9973], ["Si", 0.9999, 0.0033, 0.001], ["Si", 0.1672, 0.3356, 0.9995], ["Si", 0.3333, 0.6699, 0.0002], ["Si", 0.3311, 0.1671, 0.0007], ["Si", 0.5003, 0.5023, 0.0074], ["Si", 0.6717, 0.8413, 0.9988], ["Si", 0.4983, 0.0027, 0.9978], ["Si", 0.6679, 0.339, 0.9992], ["Si", 0.8397, 0.6702, 0.9979], ["Si", 0.8356, 0.1666, 0.001], ["C", 0.1681, 0.6695, 0.0142], ["C", 0.3347, 0.0026, 0.0132], ["C", 0.1669, 0.17, 0.0135], ["C", 0.3336, 0.5022, 0.0141], ["C", 0.5015, 0.8368, 0.012], ["C", 0.5005, 0.3348, 0.0141], ["C", 0.6699, 0.6697, 0.0119], ["C", 0.8346, 0.0018, 0.0152], ["C", 0.6669, 0.1698, 0.0119], ["C", 0.8362, 0.5027, 0.0123], ["C", 0.0021, 0.8359, 0.0124], ["C", 0.0013, 0.334, 0.0141], ["Si", 0.167, 0.6679, 0.0539], ["Si", 0.3332, 0.9996, 0.0534], ["Si", 0.166, 0.1669, 0.054], ["Si", 0.3326, 0.5002, 0.0548], ["Si", 0.5002, 0.8348, 0.0531], ["Si", 0.5, 0.3328, 0.0548], ["Si", 0.6682, 0.6683, 0.054], ["Si", 0.8335, 0.0004, 0.0545], ["Si", 0.6664, 0.1669, 0.0532], ["Si", 0.8345, 0.5007, 0.0534], ["Si", 0.0007, 0.8335, 0.0532], ["Si", 0.0002, 0.333, 0.0541], ["C", 0.1667, 0.5, 0.0672], ["C", 0.3333, 0.8333, 0.0672], ["C", 0.1667, 1.0, 0.0672], ["C", 0.3333, 0.3333, 0.0672], ["C", 0.5, 0.6667, 0.0672], ["C", 0.5, 0.1667, 0.0672], ["C", 0.6667, 0.5, 0.0672], ["C", 0.8333, 0.8333, 0.0672], ["C", 0.6667, 1.0, 0.0672], ["C", 0.8333, 0.3333, 0.0672], ["C", 0.0, 0.6667, 0.0672], ["C", 0.0, 0.1667, 0.0672], ["Si", 0.1667, 0.5, 0.1078], ["Si", 0.3333, 0.8333, 0.1078], ["Si", 0.1667, 1.0, 0.1078], ["Si", 0.3333, 0.3333, 0.1078], ["Si", 0.5, 0.6667, 0.1078], ["Si", 0.5, 0.1667, 0.1078], ["Si", 0.6667, 0.5, 0.1078], ["Si", 0.8333, 0.8333, 0.1078], ["Si", 0.6667, 1.0, 0.1078], ["Si", 0.8333, 0.3333, 0.1078], ["Si", 0.0, 0.6667, 0.1078], ["Si", 0.0, 0.1667, 0.1078], ["C", 0.1667, 0.6667, 0.1213], ["C", 0.3333, 0.0, 0.1213], ["C", 0.1667, 0.1667, 0.1213], ["C", 0.3333, 0.5, 0.1213], ["C", 0.5, 0.8333, 0.1213], ["C", 0.5, 0.3333, 0.1213], ["C", 0.6667, 0.6667, 0.1213], ["C", 0.8333, 0.0, 0.1213], ["C", 0.6667, 0.1667, 0.1213], ["C", 0.8333, 0.5, 0.1213], ["C", 0.0, 0.8333, 0.1213], ["C", 0.0, 0.3333, 0.1213], ["Si", 0.1667, 0.6667, 0.1617], ["Si", 0.3333, 0.0, 0.1617], ["Si", 0.1667, 0.1667, 0.1617], ["Si", 0.3333, 0.5, 0.1617], ["Si", 0.5, 0.8333, 0.1617], ["Si", 0.5, 0.3333, 0.1617], ["Si", 0.6667, 0.6667, 0.1617], ["Si", 0.8333, 0.0, 0.1617], ["Si", 0.6667, 0.1667, 0.1617], ["Si", 0.8333, 0.5, 0.1617], ["Si", 0.0, 0.8333, 0.1617], ["Si", 0.0, 0.3333, 0.1617], ["C", 1.0, 0.5, 0.175], ["C", 0.1667, 0.8333, 0.175], ["C", 0.0, 0.0, 0.175], ["C", 0.1667, 0.3333, 0.175], ["C", 0.3333, 0.6667, 0.175], ["C", 0.3333, 0.1667, 0.175], ["C", 0.5, 0.5, 0.175], ["C", 0.6667, 0.8333, 0.175], ["C", 0.5, 1.0, 0.175], ["C", 0.6667, 0.3333, 0.175], ["C", 0.8333, 0.6667, 0.175], ["C", 0.8333, 0.1667, 0.175], ["Si", 1.0, 0.5, 0.2155], ["Si", 0.1667, 0.8333, 0.2155], ["Si", 0.0, 0.0, 0.2155], ["Si", 0.1667, 0.3333, 0.2155], ["Si", 0.3333, 0.6667, 0.2155], ["Si", 0.3333, 0.1667, 0.2155], ["Si", 0.5, 0.5, 0.2155], ["Si", 0.6667, 0.8333, 0.2155], ["Si", 0.5, 1.0, 0.2155], ["Si", 0.6667, 0.3333, 0.2155], ["Si", 0.8333, 0.6667, 0.2155], ["Si", 0.8333, 0.1667, 0.2155], ["C", 0.1667, 0.6667, 0.229], ["C", 0.3333, 0.0, 0.229], ["C", 0.1667, 0.1667, 0.229], ["C", 0.3333, 0.5, 0.229], ["C", 0.5, 0.8333, 0.229], ["C", 0.5, 0.3333, 0.229], ["C", 0.6667, 0.6667, 0.229], ["C", 0.8333, 0.0, 0.229], ["C", 0.6667, 0.1667, 0.229], ["C", 0.8333, 0.5, 0.229], ["C", 0.0, 0.8333, 0.229], ["C", 0.0, 0.3333, 0.229], ["H", 0.1667, 0.6667, 0.2519], ["H", 0.3333, 0.0, 0.2519], ["H", 0.1667, 0.1667, 0.2519], ["H", 0.3333, 0.5, 0.2519], ["H", 0.5, 0.8333, 0.2519], ["H", 0.5, 0.3333, 0.2519], ["H", 0.6667, 0.6667, 0.2519], ["H", 0.8333, 0.0, 0.2519], ["H", 0.6667, 0.1667, 0.2519], ["H", 0.8333, 0.5, 0.2519], ["H", 0.0, 0.8333, 0.2519], ["H", 0.0, 0.3333, 0.2519], ["O", 0.5402, 0.6284, 0.8703], ["O", 0.4667, 0.1681, 0.6638], ["O", 0.993, 0.9894, 0.7447], ["Sc", 0.2762, 0.999, 0.6906], ["P", 0.3581, 0.1159, 0.8199], ["Sc", 0.4925, 0.1808, 0.9395], ["N", 0.8036, 0.004, 0.7807], ["N", 0.6428, 0.5534, 0.7397], ["Sc", 0.3539, 0.6929, 0.7492], ["O", 0.0261, 0.5316, 0.6235], ["N", 0.0779, 0.4658, 0.8664], ["O", 0.6739, 0.3046, 0.9117], ["P", 0.4781, 0.0437, 0.743], ["P", 0.6464, 0.1776, 0.8906], ["N", 0.7223, 0.8262, 0.828], ["N", 0.3138, 0.6488, 0.9642], ["O", 0.1226, 0.8178, 0.6746], ["Sc", 0.1462, 0.9633, 0.7679], ["O", 0.6136, 0.8649, 0.6828], ["N", 0.1649, 0.5358, 0.9193], ["O", 0.2539, 0.7243, 0.8542], ["O", 0.6998, 0.483, 0.8498], ["O", 0.1667, 0.3516, 0.6226], ["N", 0.7016, 0.8658, 0.9636], ["P", 0.2334, 0.4993, 0.7065], ["O", 0.3466, 0.3947, 0.6636], ["O", 0.2041, 0.8387, 0.9057], ["P", 0.1737, 0.5031, 0.953], ["P", 0.5529, 0.9647, 0.6852], ["P", 0.8361, 0.895, 0.8014], ["O", 0.6451, 0.293, 0.625], ["O", 0.9984, 0.014, 0.622], ["O", 0.9169, 0.5212, 0.7711], ["Sc", 0.0245, 0.8143, 0.934], ["N", 0.175, 0.3577, 0.9628], ["O", 0.8442, 0.1512, 0.966], ["P", 0.5803, 0.7028, 0.9005], ["Sc", 0.6135, 0.674, 0.7052], ["P", 0.1991, 0.3666, 0.6547], ["N", 0.0839, 0.263, 0.903], ["O", 0.3332, 0.1811, 0.9662], ["O", 0.9956, 0.0188, 0.9654], ["Sc", 0.2646, 0.0351, 0.8888], ["Sc", 0.607, 0.0129, 0.8006], ["P", 0.6305, 0.6243, 0.7684], ["N", 0.8916, 0.6428, 0.9041], ["N", 0.9996, 0.8076, 0.8557], ["N", 0.6068, 0.8603, 0.8256], ["O", 0.7427, 0.8263, 0.8948], ["O", 0.1872, 0.5909, 0.7737], ["N", 0.4007, 0.5937, 0.7141], ["O", 0.3293, 0.6847, 0.6218], ["O", 0.1125, 0.7738, 0.7805], ["Sc", 0.7999, 0.0117, 0.6503], ["Sc", 0.4928, 0.3674, 0.645], ["O", 0.2877, 0.5366, 0.8278], ["O", 0.9938, 0.0479, 0.8562], ["Sc", 0.1866, 0.1933, 0.935], ["N", 0.6717, 0.8143, 0.6247], ["N", 0.7947, 0.776, 0.7738], ["O", 0.7516, 0.1224, 0.8957], ["O", 0.5737, 0.0381, 0.7159], ["Sc", 0.5072, 0.6387, 0.8269], ["Sc", 0.7323, 0.5177, 0.9302], ["N", 0.0516, 0.5657, 0.8192], ["P", 0.1118, 0.4148, 0.8952], ["Sc", 0.1851, 0.689, 0.6473], ["Sc", 0.019, 0.8647, 0.6453], ["P", 0.7257, 0.719, 0.6425], ["O", 0.3443, 0.2021, 0.6203], ["O", 0.3006, 0.1301, 0.7909], ["O", 0.6165, 0.5279, 0.7946], ["O", 0.1668, 0.5845, 0.7185], ["O", 0.5186, 0.5073, 0.617], ["Sc", 0.7904, 0.684, 0.8695], ["Sc", 0.3428, 0.818, 0.9349], ["O", 0.5925, 0.5891, 0.9195], ["O", 0.7269, 0.8705, 0.7285], ["O", 0.8314, 0.1576, 0.6206], ["O", 0.4901, 0.0071, 0.9624], ["O", 0.832, 0.8336, 0.6657], ["P", 0.8327, 0.9221, 0.7527], ["N", 0.656, 0.0972, 0.6637], ["N", 0.1804, 0.8329, 0.9616], ["O", 0.9293, 0.1212, 0.6846], ["O", 0.4398, 0.0332, 0.8169], ["O", 0.3566, 0.2096, 0.913], ["O", 0.0775, 0.0051, 0.9119], ["O", 0.5843, 0.1894, 0.7568], ["O", 0.1577, 0.1055, 0.6857], ["P", 0.8298, 0.0066, 0.9501], ["O", 0.65, 0.3495, 0.9647], ["O", 0.7001, 0.3209, 0.8086], ["N", 0.8333, 0.6833, 0.6244], ["O", 0.1651, 0.8366, 0.6203], ["O", 0.8454, 0.6678, 0.963], ["P", 0.0648, 0.6117, 0.7865], ["O", 0.4905, 0.0226, 0.6207], ["Sc", 0.071, 0.6841, 0.8777], ["P", 0.0539, 0.9601, 0.8408], ["P", 0.6431, 0.3312, 0.8381], ["O", 0.4847, 0.7586, 0.9112], ["O", 0.4703, 0.2741, 0.8319], ["P", 0.1767, 0.5751, 0.8395], ["O", 0.5091, 0.6644, 0.7737], ["O", 0.1942, 0.5014, 0.6692], ["O", 0.0271, 0.4939, 0.9659], ["O", 0.4763, 0.9215, 0.7626], ["O", 0.488, 0.0586, 0.9013], ["O", 0.3906, 0.8895, 0.6789], ["N", 0.0041, 0.9503, 0.8074], ["P", 0.0914, 0.205, 0.6883], ["P", 0.5676, 0.1441, 0.6433], ["N", 0.6519, 0.219, 0.8583], ["Sc", 0.7028, 0.4145, 0.7697], ["Sc", 0.9025, 0.0543, 0.8929], ["N", 0.1557, 0.3279, 0.712], ["N", 0.3214, 0.0085, 0.7341], ["O", 0.6293, 0.5942, 0.6644], ["N", 0.2325, 0.0522, 0.8436]]}, "structure_after_r2scan": {"lattice_angstrom": [[9.228, 5.328, 0.0], [-9.228, 5.328, 0.0], [0.0, 0.0, 46.729]], "sites_fractional": [["Si", 0.0039, 0.5044, 0.5888], ["Si", 0.1654, 0.833, 0.5853], ["Si", 0.9979, 0.0027, 0.587], ["Si", 0.167, 0.3363, 0.586], ["Si", 0.3325, 0.6697, 0.5874], ["Si", 0.3321, 0.1707, 0.5862], ["Si", 0.5025, 0.5008, 0.5834], ["Si", 0.6652, 0.8274, 0.5876], ["Si", 0.4964, 0.0005, 0.5846], ["Si", 0.6646, 0.3263, 0.586], ["Si", 0.8304, 0.6665, 0.5874], ["Si", 0.834, 0.1641, 0.5864], ["C", 0.1664, 0.6673, 0.5725], ["C", 0.3311, 0.0017, 0.5726], ["C", 0.1648, 0.1688, 0.5733], ["C", 0.333, 0.5017, 0.5732], ["C", 0.5008, 0.8346, 0.574], ["C", 0.5021, 0.3315, 0.572], ["C", 0.6679, 0.6672, 0.5716], ["C", 0.8307, 0.9971, 0.573], ["C", 0.6666, 0.1647, 0.5727], ["C", 0.8319, 0.4975, 0.5754], ["C", 0.9983, 0.8341, 0.5734], ["C", 0.0, 0.3353, 0.574], ["Si", 0.1664, 0.6663, 0.5327], ["Si", 0.3325, 0.0002, 0.5324], ["Si", 0.1659, 0.1669, 0.5328], ["Si", 0.3326, 0.5004, 0.5327], ["Si", 0.5003, 0.8334, 0.533], ["Si", 0.5009, 0.3326, 0.5321], ["Si", 0.6678, 0.6677, 0.5322], ["Si", 0.8327, 0.9988, 0.5329], ["Si", 0.6667, 0.1664, 0.5323], ["Si", 0.8329, 0.4994, 0.5334], ["Si", 0.9991, 0.8334, 0.5329], ["Si", 0.0003, 0.334, 0.5332], ["C", 0.1667, 0.5, 0.5192], ["C", 0.3333, 0.8333, 0.5192], ["C", 0.1667, 1.0, 0.5192], ["C", 0.3333, 0.3333, 0.5192], ["C", 0.5, 0.6667, 0.5192], ["C", 0.5, 0.1667, 0.5192], ["C", 0.6667, 0.5, 0.5192], ["C", 0.8333, 0.8333, 0.5192], ["C", 0.6667, 1.0, 0.5192], ["C", 0.8333, 0.3333, 0.5192], ["C", 0.0, 0.6667, 0.5192], ["C", 0.0, 0.1667, 0.5192], ["Si", 0.1667, 0.5, 0.4787], ["Si", 0.3333, 0.8333, 0.4787], ["Si", 0.1667, 1.0, 0.4787], ["Si", 0.3333, 0.3333, 0.4787], ["Si", 0.5, 0.6667, 0.4787], ["Si", 0.5, 0.1667, 0.4787], ["Si", 0.6667, 0.5, 0.4787], ["Si", 0.8333, 0.8333, 0.4787], ["Si", 0.6667, 1.0, 0.4787], ["Si", 0.8333, 0.3333, 0.4787], ["Si", 0.0, 0.6667, 0.4787], ["Si", 0.0, 0.1667, 0.4787], ["C", 0.1667, 0.6667, 0.4652], ["C", 0.3333, 0.0, 0.4652], ["C", 0.1667, 0.1667, 0.4652], ["C", 0.3333, 0.5, 0.4652], ["C", 0.5, 0.8333, 0.4652], ["C", 0.5, 0.3333, 0.4652], ["C", 0.6667, 0.6667, 0.4652], ["C", 0.8333, 0.0, 0.4652], ["C", 0.6667, 0.1667, 0.4652], ["C", 0.8333, 0.5, 0.4652], ["C", 0.0, 0.8333, 0.4652], ["C", 0.0, 0.3333, 0.4652], ["Si", 0.1667, 0.6667, 0.4248], ["Si", 0.3333, 0.0, 0.4248], ["Si", 0.1667, 0.1667, 0.4248], ["Si", 0.3333, 0.5, 0.4248], ["Si", 0.5, 0.8333, 0.4248], ["Si", 0.5, 0.3333, 0.4248], ["Si", 0.6667, 0.6667, 0.4248], ["Si", 0.8333, 0.0, 0.4248], ["Si", 0.6667, 0.1667, 0.4248], ["Si", 0.8333, 0.5, 0.4248], ["Si", 0.0, 0.8333, 0.4248], ["Si", 0.0, 0.3333, 0.4248], ["C", 1.0, 0.5, 0.4114], ["C", 0.1667, 0.8333, 0.4114], ["C", 0.0, 0.0, 0.4114], ["C", 0.1667, 0.3333, 0.4114], ["C", 0.3333, 0.6667, 0.4114], ["C", 0.3333, 0.1667, 0.4114], ["C", 0.5, 0.5, 0.4114], ["C", 0.6667, 0.8333, 0.4114], ["C", 0.5, 1.0, 0.4114], ["C", 0.6667, 0.3333, 0.4114], ["C", 0.8333, 0.6667, 0.4114], ["C", 0.8333, 0.1667, 0.4114], ["Si", 1.0, 0.5, 0.3709], ["Si", 0.1667, 0.8333, 0.3709], ["Si", 0.0, 0.0, 0.3709], ["Si", 0.1667, 0.3333, 0.3709], ["Si", 0.3333, 0.6667, 0.3709], ["Si", 0.3333, 0.1667, 0.3709], ["Si", 0.5, 0.5, 0.3709], ["Si", 0.6667, 0.8333, 0.3709], ["Si", 0.5, 1.0, 0.3709], ["Si", 0.6667, 0.3333, 0.3709], ["Si", 0.8333, 0.6667, 0.3709], ["Si", 0.8333, 0.1667, 0.3709], ["C", 0.1667, 0.6667, 0.3574], ["C", 0.3333, 0.0, 0.3574], ["C", 0.1667, 0.1667, 0.3574], ["C", 0.3333, 0.5, 0.3574], ["C", 0.5, 0.8333, 0.3574], ["C", 0.5, 0.3333, 0.3574], ["C", 0.6667, 0.6667, 0.3574], ["C", 0.8333, 0.0, 0.3574], ["C", 0.6667, 0.1667, 0.3574], ["C", 0.8333, 0.5, 0.3574], ["C", 0.0, 0.8333, 0.3574], ["C", 0.0, 0.3333, 0.3574], ["H", 0.1667, 0.6667, 0.3345], ["H", 0.3333, 0.0, 0.3345], ["H", 0.1667, 0.1667, 0.3345], ["H", 0.3333, 0.5, 0.3345], ["H", 0.5, 0.8333, 0.3345], ["H", 0.5, 0.3333, 0.3345], ["H", 0.6667, 0.6667, 0.3345], ["H", 0.8333, 0.0, 0.3345], ["H", 0.6667, 0.1667, 0.3345], ["H", 0.8333, 0.5, 0.3345], ["H", 0.0, 0.8333, 0.3345], ["H", 0.0, 0.3333, 0.3345], ["Si", 0.0044, 0.4985, 0.0008], ["Si", 0.1709, 0.8329, 0.9972], ["Si", 0.9983, 0.0002, 0.0013], ["Si", 0.1664, 0.3319, 0.9997], ["Si", 0.3316, 0.6657, 0.9998], ["Si", 0.3302, 0.1646, 0.0011], ["Si", 0.4997, 0.4997, 0.0074], ["Si", 0.67, 0.8371, 0.9989], ["Si", 0.4976, 0.999, 0.9985], ["Si", 0.6663, 0.3341, 0.9996], ["Si", 0.8381, 0.6659, 0.9978], ["Si", 0.8342, 0.1632, 0.0008], ["C", 0.167, 0.6664, 0.014], ["C", 0.3341, 0.0001, 0.0134], ["C", 0.1657, 0.1667, 0.0137], ["C", 0.333, 0.4993, 0.0141], ["C", 0.4999, 0.8329, 0.0121], ["C", 0.4996, 0.3324, 0.0142], ["C", 0.6694, 0.6669, 0.012], ["C", 0.8333, 0.999, 0.0152], ["C", 0.6664, 0.1664, 0.0122], ["C", 0.8352, 0.4992, 0.0122], ["C", 0.0012, 0.833, 0.0121], ["C", 0.9999, 0.3308, 0.0139], ["Si", 0.1668, 0.6675, 0.0537], ["Si", 0.3328, 0.999, 0.0535], ["Si", 0.1658, 0.1664, 0.054], ["Si", 0.3325, 0.4998, 0.0547], ["Si", 0.4997, 0.8338, 0.0531], ["Si", 0.4998, 0.3325, 0.0549], ["Si", 0.6679, 0.6675, 0.054], ["Si", 0.8332, 0.0, 0.0544], ["Si", 0.6666, 0.1664, 0.0533], ["Si", 0.8344, 0.5, 0.0534], ["Si", 0.0006, 0.8328, 0.053], ["Si", 0.9998, 0.3323, 0.054], ["C", 0.1667, 0.5, 0.0672], ["C", 0.3333, 0.8333, 0.0672], ["C", 0.1667, 1.0, 0.0672], ["C", 0.3333, 0.3333, 0.0672], ["C", 0.5, 0.6667, 0.0672], ["C", 0.5, 0.1667, 0.0672], ["C", 0.6667, 0.5, 0.0672], ["C", 0.8333, 0.8333, 0.0672], ["C", 0.6667, 1.0, 0.0672], ["C", 0.8333, 0.3333, 0.0672], ["C", 0.0, 0.6667, 0.0672], ["C", 0.0, 0.1667, 0.0672], ["Si", 0.1667, 0.5, 0.1078], ["Si", 0.3333, 0.8333, 0.1078], ["Si", 0.1667, 1.0, 0.1078], ["Si", 0.3333, 0.3333, 0.1078], ["Si", 0.5, 0.6667, 0.1078], ["Si", 0.5, 0.1667, 0.1078], ["Si", 0.6667, 0.5, 0.1078], ["Si", 0.8333, 0.8333, 0.1078], ["Si", 0.6667, 1.0, 0.1078], ["Si", 0.8333, 0.3333, 0.1078], ["Si", 0.0, 0.6667, 0.1078], ["Si", 0.0, 0.1667, 0.1078], ["C", 0.1667, 0.6667, 0.1213], ["C", 0.3333, 0.0, 0.1213], ["C", 0.1667, 0.1667, 0.1213], ["C", 0.3333, 0.5, 0.1213], ["C", 0.5, 0.8333, 0.1213], ["C", 0.5, 0.3333, 0.1213], ["C", 0.6667, 0.6667, 0.1213], ["C", 0.8333, 0.0, 0.1213], ["C", 0.6667, 0.1667, 0.1213], ["C", 0.8333, 0.5, 0.1213], ["C", 0.0, 0.8333, 0.1213], ["C", 0.0, 0.3333, 0.1213], ["Si", 0.1667, 0.6667, 0.1617], ["Si", 0.3333, 0.0, 0.1617], ["Si", 0.1667, 0.1667, 0.1617], ["Si", 0.3333, 0.5, 0.1617], ["Si", 0.5, 0.8333, 0.1617], ["Si", 0.5, 0.3333, 0.1617], ["Si", 0.6667, 0.6667, 0.1617], ["Si", 0.8333, 0.0, 0.1617], ["Si", 0.6667, 0.1667, 0.1617], ["Si", 0.8333, 0.5, 0.1617], ["Si", 0.0, 0.8333, 0.1617], ["Si", 0.0, 0.3333, 0.1617], ["C", 1.0, 0.5, 0.175], ["C", 0.1667, 0.8333, 0.175], ["C", 0.0, 0.0, 0.175], ["C", 0.1667, 0.3333, 0.175], ["C", 0.3333, 0.6667, 0.175], ["C", 0.3333, 0.1667, 0.175], ["C", 0.5, 0.5, 0.175], ["C", 0.6667, 0.8333, 0.175], ["C", 0.5, 1.0, 0.175], ["C", 0.6667, 0.3333, 0.175], ["C", 0.8333, 0.6667, 0.175], ["C", 0.8333, 0.1667, 0.175], ["Si", 1.0, 0.5, 0.2155], ["Si", 0.1667, 0.8333, 0.2155], ["Si", 0.0, 0.0, 0.2155], ["Si", 0.1667, 0.3333, 0.2155], ["Si", 0.3333, 0.6667, 0.2155], ["Si", 0.3333, 0.1667, 0.2155], ["Si", 0.5, 0.5, 0.2155], ["Si", 0.6667, 0.8333, 0.2155], ["Si", 0.5, 1.0, 0.2155], ["Si", 0.6667, 0.3333, 0.2155], ["Si", 0.8333, 0.6667, 0.2155], ["Si", 0.8333, 0.1667, 0.2155], ["C", 0.1667, 0.6667, 0.229], ["C", 0.3333, 0.0, 0.229], ["C", 0.1667, 0.1667, 0.229], ["C", 0.3333, 0.5, 0.229], ["C", 0.5, 0.8333, 0.229], ["C", 0.5, 0.3333, 0.229], ["C", 0.6667, 0.6667, 0.229], ["C", 0.8333, 0.0, 0.229], ["C", 0.6667, 0.1667, 0.229], ["C", 0.8333, 0.5, 0.229], ["C", 0.0, 0.8333, 0.229], ["C", 0.0, 0.3333, 0.229], ["H", 0.1667, 0.6667, 0.2519], ["H", 0.3333, 0.0, 0.2519], ["H", 0.1667, 0.1667, 0.2519], ["H", 0.3333, 0.5, 0.2519], ["H", 0.5, 0.8333, 0.2519], ["H", 0.5, 0.3333, 0.2519], ["H", 0.6667, 0.6667, 0.2519], ["H", 0.8333, 0.0, 0.2519], ["H", 0.6667, 0.1667, 0.2519], ["H", 0.8333, 0.5, 0.2519], ["H", 0.0, 0.8333, 0.2519], ["H", 0.0, 0.3333, 0.2519], ["O", 0.5352, 0.6091, 0.8676], ["O", 0.4645, 0.1585, 0.6639], ["O", 0.9801, 0.9575, 0.7438], ["Sc", 0.2708, 0.9886, 0.6892], ["P", 0.3394, 0.0897, 0.8199], ["Sc", 0.4855, 0.1681, 0.9404], ["N", 0.8102, 0.0072, 0.7786], ["N", 0.6359, 0.5343, 0.7429], ["Sc", 0.3407, 0.6687, 0.7494], ["O", 0.0217, 0.525, 0.6232], ["N", 0.0685, 0.4382, 0.8664], ["O", 0.6666, 0.2806, 0.9116], ["P", 0.4676, 0.0187, 0.7419], ["P", 0.6343, 0.1478, 0.892], ["N", 0.6874, 0.8135, 0.8232], ["N", 0.3095, 0.6415, 0.9636], ["O", 0.1171, 0.8091, 0.6745], ["Sc", 0.1395, 0.9409, 0.7661], ["O", 0.6012, 0.8461, 0.683], ["N", 0.156, 0.5166, 0.9188], ["O", 0.2526, 0.6939, 0.8536], ["O", 0.6936, 0.446, 0.8496], ["O", 0.1671, 0.3489, 0.6227], ["N", 0.6977, 0.8566, 0.9634], ["P", 0.2255, 0.4847, 0.7059], ["O", 0.3438, 0.3829, 0.6638], ["O", 0.1995, 0.8196, 0.9053], ["P", 0.1699, 0.4942, 0.9527], ["P", 0.545, 0.9496, 0.684], ["P", 0.8368, 0.9001, 0.8001], ["O", 0.6443, 0.286, 0.6256], ["O", 0.9956, 0.0099, 0.6221], ["O", 0.9012, 0.4993, 0.7727], ["Sc", 0.0234, 0.7952, 0.9338], ["N", 0.1728, 0.3505, 0.9629], ["O", 0.8385, 0.1433, 0.9656], ["P", 0.5772, 0.6811, 0.8984], ["Sc", 0.6023, 0.6637, 0.7036], ["P", 0.1969, 0.3551, 0.6546], ["N", 0.0773, 0.241, 0.9035], ["O", 0.3315, 0.1768, 0.9666], ["O", 0.9919, 0.0157, 0.9656], ["Sc", 0.2554, 0.0171, 0.8896], ["Sc", 0.603, 0.044, 0.7956], ["P", 0.619, 0.6067, 0.7705], ["N", 0.8925, 0.6129, 0.9047], ["N", 0.9845, 0.7758, 0.8555], ["N", 0.5877, 0.8401, 0.8203], ["O", 0.7388, 0.8036, 0.8925], ["O", 0.1718, 0.5692, 0.7738], ["N", 0.3931, 0.5762, 0.7148], ["O", 0.3276, 0.68, 0.6217], ["O", 0.097, 0.7522, 0.7816], ["Sc", 0.8017, 0.0075, 0.6488], ["Sc", 0.4905, 0.3586, 0.6441], ["O", 0.2706, 0.4989, 0.8269], ["O", 0.973, 0.0128, 0.8569], ["Sc", 0.1804, 0.1782, 0.9359], ["N", 0.6689, 0.8101, 0.6245], ["N", 0.7757, 0.7654, 0.7756], ["O", 0.7413, 0.0948, 0.8965], ["O", 0.565, 0.0249, 0.7152], ["Sc", 0.4841, 0.5963, 0.8255], ["Sc", 0.733, 0.4973, 0.9315], ["N", 0.0406, 0.5414, 0.8198], ["P", 0.103, 0.3918, 0.8955], ["Sc", 0.18, 0.6796, 0.6463], ["Sc", 0.0139, 0.857, 0.6448], ["P", 0.7208, 0.7123, 0.642], ["O", 0.3418, 0.1951, 0.6202], ["O", 0.2832, 0.1084, 0.7913], ["O", 0.6093, 0.5149, 0.7977], ["O", 0.1626, 0.5722, 0.7188], ["O", 0.5182, 0.5033, 0.6173], ["Sc", 0.7828, 0.6429, 0.8718], ["Sc", 0.3455, 0.8159, 0.9354], ["O", 0.5974, 0.5657, 0.9155], ["O", 0.713, 0.8536, 0.7288], ["O", 0.8294, 0.1554, 0.6206], ["O", 0.4892, 0.0003, 0.9632], ["O", 0.8269, 0.8259, 0.6653], ["P", 0.8234, 0.9075, 0.7519], ["N", 0.6499, 0.0821, 0.6633], ["N", 0.1848, 0.8319, 0.9613], ["O", 0.9225, 0.1068, 0.6849], ["O", 0.4213, 0.007, 0.8152], ["O", 0.3491, 0.1923, 0.9131], ["O", 0.0713, 0.9851, 0.9125], ["O", 0.576, 0.1594, 0.759], ["O", 0.1521, 0.094, 0.6859], ["P", 0.8271, 0.9985, 0.9505], ["O", 0.6457, 0.3377, 0.965], ["O", 0.6775, 0.274, 0.8087], ["N", 0.8285, 0.6761, 0.6243], ["O", 0.1617, 0.8313, 0.6204], ["O", 0.8437, 0.6588, 0.9627], ["P", 0.0526, 0.5906, 0.7873], ["O", 0.4873, 0.0168, 0.6204], ["Sc", 0.0731, 0.6622, 0.8779], ["P", 0.0383, 0.9297, 0.8415], ["P", 0.6257, 0.2923, 0.839], ["O", 0.4804, 0.7316, 0.9102], ["O", 0.4563, 0.2463, 0.8323], ["P", 0.1648, 0.5449, 0.8392], ["O", 0.491, 0.6367, 0.7762], ["O", 0.1923, 0.4911, 0.6697], ["O", 0.025, 0.4886, 0.9655], ["O", 0.4688, 0.8996, 0.7619], ["O", 0.478, 0.0321, 0.9043], ["O", 0.3829, 0.8764, 0.6783], ["N", 0.9937, 0.9337, 0.8082], ["P", 0.0847, 0.193, 0.6878], ["P", 0.5652, 0.1361, 0.6431], ["N", 0.6266, 0.1752, 0.859], ["Sc", 0.6911, 0.3988, 0.7698], ["Sc", 0.8963, 0.0315, 0.8943], ["N", 0.1461, 0.3146, 0.7119], ["N", 0.3127, 0.9897, 0.7342], ["O", 0.6235, 0.5884, 0.6644], ["N", 0.2175, 0.0241, 0.8443]]}, "definitions": "The barrier for holes is the channel's valence edge less the insulator's, and that for electrons is the insulator's conduction edge less the channel's. By our own rule, the glass's valence edge passes over one filled level for every 20 anions, which in oxides usually puts it 0.2 to 0.7 eV under the highest, and with nitrogen can put it further. Its conduction edge passes over up to as many empty levels that are spread over fewer than ten atoms.", "notes_on_the_results": {"known_limit": "Against 12 measured cases on GaN and SiC, ten of this method's conduction edges were within about 0.8 eV, as often high as low. MgO's was about 3 eV too low, and that of an oxide of Al and Ti 1.5 eV too high. So a change in the barrier for electrons between insulators was no better than predicting none. "}, "run_times": ["r²SCAN and HSE06 on the channel's crystal (8 atoms): 8 s on 16 vCPUs (Intel Xeon).", "melt, quench and vibrations of the glass with PET-MAD, 6 runs (115 atoms): 2,564 to 2,860 s each on 4 vCPUs (AMD EPYC).", "r²SCAN relaxation of the glass in the DFT code, 6 runs (115 atoms): 207 to 854 s each on 16 vCPUs (AMD EPYC, Intel Xeon).", "levels of the glass in the DFT code, once with HSE06 and twice with dielectric-dependent PBE0, 6 runs (115 atoms): 261 to 494 s each on 16 vCPUs (AMD EPYC).", "melt and quench of the insulator on the channel with PET-MAD, 10 runs (288 atoms): 838 to 5,578 s each on 16 vCPUs (AMD EPYC, Intel Xeon).", "r²SCAN relaxation of the stack in the DFT code, 10 runs (384 atoms): 232 to 477 s each on 16 vCPUs (AMD EPYC, Intel Xeon)."]}